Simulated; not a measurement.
{"formula": "Ti4ZnAl3", "space_group": "P4/mmm", "property": "magnetic ground state among collinear orders", "method": {"name": "r²SCAN", "program": "dft", "known_error": "On metals with no moment on V to Ni or in an f shell in our tests, it told rightly whether a magnet has a net moment or is an antiferromagnet in 4 of 7, gave moments to 7 of 18 that have no magnetic order, and made weak magnets' moments several times too large. Its competing phases and elements may have used any of our builds. Put on one zero, their energies agreed within 0.13 meV per atom in nine of ten, but about one magnetic run in fifty ended in another state."}, "notes": ["The moments are spins alone, and a site's is that within a sphere whose radius is about 0.4 of its atom's shortest bond.", "A label such as Ti1 counts that element's sites, in the structure's order.", "r²SCAN can give a metal moments that are too large, or that the real one lacks, and can choose the wrong order."], "caution": "Some of these results are doubtful; see the notes after them.", "values": {"magnetic_order": "antiferromagnetic", "kind_of_order_is_decided_in_this_method": false, "net_moment_μB_per_formula_unit": 0.0, "site_moments_μB": {"Ti1": [0.78, -0.78], "Ti2": [0.04, -0.04]}, "list_of_orders": [{"order": "parallel spins", "energy_meV_per_magnetic_atom": 0}, {"order": "the ground state's order", "energy_meV_per_magnetic_atom": 0.5}, {"order": "spins opposed in 1/4 of the Ti1–Ti1 pairs at 2.81 Å and none at 3.91 Å", "energy_meV_per_magnetic_atom": 3.4}, {"order": "spins opposed in all of the Ti1–Ti1 pairs at 2.81 Å, all of the Ti2–Ti2 pairs at 2.81 Å and none of the Ti1–Ti1 pairs at 3.91 Å", "energy_meV_per_magnetic_atom": 51}]}, "structure": {"cell": {"a": 2.808, "c": 16.169}, "sites": [["Ti", "2g", 0, 0, 0.1209], ["Ti", "2g", 0, 0, 0.3743], ["Zn", "1c", 0.5, 0.5, 0], ["Al", "1d", 0.5, 0.5, 0.5], ["Al", "2h", 0.5, 0.5, 0.2482]], "relaxed_in": "r²SCAN", "starting_structure": "a calculated one from the Alexandria database"}, "ground_state": {"method": "r²SCAN", "program": "dft", "energy_above_hull_meV_per_atom": 0}, "notes_on_the_results": {"notes": ["By their coarse meshes of k-points, the list's energies can be several meV off.", "The magnetic order is undecided, since the lowest states are too close to rank with confidence. One of them has a net moment of 2.1 μB per formula unit, and the values are for another. Spins are parallel out to 12.22 Å, and opposed in all of the Ti1–Ti1 pairs at 12.26 Å and in none at 12.54 Å. The spins form (001) layers 3.9 to 12.3 Å apart, two up and two down.", "This is the lowest state found from 15 collinear starts. The list's distances and energies, per magnetic atom, are from rougher runs with fewer k-points, on the structure relaxed from parallel spins. With the two compared states relaxed and with the full k-points, this state lies 1.0 meV per magnetic atom below parallel spins. The list leaves out further states, from +8.1 up. The atoms that count as magnetic here are half of the Ti."]}}